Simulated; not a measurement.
{"formula": "Gd2Pd2Pb", "space_group": "P4/mbm", "property": "Bader charges", "method": {"name": "r²SCAN, with Bader's analysis of the density", "program": "our DFT code", "known_error": "In our tests on over 100 crystals, our DFT code's and VASP's mean charges of an element differed by 0.01 e in the median, and by about 0.3 e at most, in perchlorates, where our DFT code's match a calculation with all the electrons."}, "notes": ["A Bader charge is not an oxidation state: in a salt it's usually smaller, and in an alloy it also counts how the atoms share the space.", "Our own script averages the atoms' charges, and gives any maximum of the density on a bond between two like atoms of a non-metal or metalloid to those atoms.", "Electrons between the atoms, as in an electride, count as an atom's unless the density has a maximum there.", "The values leave out spin–orbit coupling.", "The remaining notes are on the crystal's structure and ground state.", "r²SCAN can choose the wrong magnetic order in a metal."], "caution": "The crystal's structure or ground state is in some doubt; see the notes after the results.", "structure": {"cell": {"a": 7.824, "c": 3.74}, "sites": [["Gd", "4g", 0.1743, 0.6743, 0], ["Pd", "4h", 0.3749, 0.8749, 0.5], ["Pb", "2b", 0, 0, 0.5]], "relaxed_in": "r²SCAN", "starting_structure": "a measured one from the Crystallography Open Database"}, "values": {"mean_charges_e": {"Gd": 1.54, "Pd": -1.2, "Pb": -0.67}, "mean_basin_volumes_Å3": {"Gd": 17.9, "Pd": 24.0, "Pb": 30.7}}, "ground_state": {"method": "r²SCAN", "program": "our DFT code", "energy_above_hull_meV_per_atom": 0, "magnetic_order": "antiferromagnetic", "kind_of_order_is_decided_in_this_method": false}, "notes_on_the_results": {"notes": ["The remaining notes are on the crystal's structure and ground state.", "The magnetic order is undecided, since the lowest states are too close to rank with confidence."]}, "run_times": {"this_property": ["Our DFT code, r²SCAN single point with Bader charges (20 atoms, 256 k-points, spin-polarised): 68 s on 16 vCPUs (AMD EPYC)."]}}